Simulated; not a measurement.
{"formula": "ReB2", "space_group": "P6_3/mmc", "property": "relaxed structure and ground state", "method": {"name": "B3LYP", "program": "dft", "in_general": "The crystal is relaxed with density functional theory in a plane-wave PAW code, using B3LYP, a hybrid functional that was fitted to molecules, with a fifth of exact exchange, with spin. DFT starts from a learned potential's guess (PET-MAD or PET-OMat) where that lies near the starting structure, and from the starting structure too where the guess goes far. A few collinear magnetic orders are tried wherever a moment survives, and the relaxation keeps the starting symmetry unless such an order lowers it. All this is at 0 K, for perfectly ordered crystals, without zero-point energy, spin–orbit coupling, a Hubbard U or long-range dispersion forces. Here r²SCAN relaxes each crystal first and searches its magnetic orders. B3LYP then relaxes it again on a coarser k-mesh, and its energy is corrected to the usual mesh by the change that r²SCAN shows between the two. In HSE06, where we tested it, that leaves an error of about 2 meV per atom in an insulator, and up to 20 in a metal. Where both functionals give a crystal no moments and a gap of over 0.15 eV, and r²SCAN shows that the coarser mesh displaces its structure, that is corrected in the same way."}, "notes": ["B3LYP began from r²SCAN's result, and ran on a coarser k-mesh. Its energy is corrected to the usual mesh by the change that r²SCAN shows between the two, which in a metal leaves it uncertain by 5 to 20 meV per atom."], "values": {"volume_Å3_per_atom": 9.21, "density_g_per_cm3": 12.49, "formation_energy_eV_per_atom": -0.409, "band_gap_eV": 0.0, "magnetic_order": "none"}, "structure": {"cell": {"a": 2.918, "c": 7.494}, "sites": [["Re", "2c", "1/3", "2/3", 0.25], ["B", "4f", "1/3", "2/3", 0.5473]], "relaxed_in": "B3LYP", "starting_structure": "a measured one from the Crystallography Open Database", "before_relaxation": {"space_group": "P6_3/mmc", "cell": {"a": 2.9, "c": 7.478}, "sites": [["Re", "2c", "1/3", "2/3", 0.25], ["B", "4f", "1/3", "2/3", 0.548]]}}, "measured": ["Measured at an unlisted temperature: a = 2.900 Å and c = 7.478 Å (Acta Crystallographica, 1962; COD 2310090). The relaxed volume is 1.5% larger. In the measured cell, the relaxed fractional coordinates put every atom within 0.01 Å of its measured place."], "notes_on_the_results": {"notes": ["Relaxed ReB₂: space group P6_3/mmc, 6 atoms in the primitive cell, 9.21 Å³ per atom, 12.49 g/cm³", "Neighbours: Re has 8 B (2 at 2.23 and 6 at 2.27 Å) and 6 Re at 2.92 Å. B has 3 B at 1.83 Å and 4 Re (1 at 2.23 and 3 at 2.27 Å).", "Formation energy: −0.409 eV per atom, from hcp Re (space group P6_3/mmc) and α-rhombohedral B (space group R-3m).", "Magnetism: no moments. No lower state with moments came from a search in r²SCAN, or from a start with high spins in B3LYP.", "r²SCAN had relaxed the crystal to 9.07 Å³ per atom.", "Band gap (B3LYP): none, so it is a metal."]}, "run_times": {"this_calculation": ["r²SCAN single point, 7 runs (6 atoms): from 2 s (324 k-points) to 9 s (720 k-points, spin-polarised, light settings) on 4 vCPUs (AMD EPYC), summing to 39 s.", "r²SCAN relaxation, 2 runs (6 atoms): 12 s (2,023 k-points, 4 steps) and 16 s (845 k-points, 5 steps) on 4 vCPUs (AMD EPYC).", "B3LYP single point, 3 runs (6 atoms, 324 k-points): from 21 s to 27 s (spin-polarised) on 16 vCPUs, summing to 70 s.", "B3LYP relaxation (6 atoms, 324 k-points, 5 steps): 70 s on 16 vCPUs (Intel Xeon).", "Together these used 42 vCPU-minutes."]}}